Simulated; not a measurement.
{"series": "on hydroxylated anatase TiO₂(001), with 4.7 terminal OH per nm²: TiCl₄ loses one Cl after another, the first as it arrives from the gas", "what_changes": "the number of ligands already lost", "about": "These values are gathered from the members' own records, and the series may have further members that aren't given here. A pair of members is compared in the methods that have both. The methods disagree on it if two put it in opposite orders, each by more than any stated margin, and it's otherwise too close to tell if one is within that margin. Signs are counted likewise. A percentage is null where the mean size is within the margin. Agreement between methods doesn't show that they're right.", "quantities": [{"quantity": "the barrier from the lowest earlier minimum on the surface to the saddle, in eV", "methods_and_checks": ["Plane-wave PAW DFT on slabs in the DFT code, with no zero-point terms. A learned potential proposed the structures, r²SCAN+rVV10 converged them, and any other method is a single point on those. This sort of step missed our check against measurements. Against 4 measured apparent activation energies, of silanes with silica's OH and of water with Al–CH₃, with zero-point terms added, r²SCAN+rVV10 was off by 0.27 eV on average (31% of their mean size), and too low in 2. On the same structures the error was 0.26 eV (30%) in HSE06-D3(BJ), 0.28 eV (33%) in rev-vdW-DF2, 0.48 eV (56%) in RPBE. Of 5 differences over 0.3 eV between those cases, r²SCAN+rVV10 had the right sign in 3, and was off by 0.45 eV (55%) on average. One reference was measured in supercritical CO₂, and one is our slope through two measured rates. No barrier of a metal precursor, or on a nitride, was checked. As a rough test of energies, one molecule's ligand exchanges in r²SCAN+rVV10 released this share of a whole cycle's measured heat, which includes the film's condensation: 72% for Al₂O₃. RPBE has no dispersion term, so can put a state that dispersion binds, as it does a large adsorbed molecule, far too high. The methods' agreement is therefore also counted without it."], "members": [{"member": "0", "note": "Its own record lists a doubt. ", "r²SCAN+rVV10": 0.24, "HSE06-D3(BJ)": 0.23, "rev-vdW-DF2": 0.21, "RPBE": 0.15, "ωB97M-V": 0.31}, {"member": "1", "r²SCAN+rVV10": 0.55, "HSE06-D3(BJ)": 0.47, "rev-vdW-DF2": 0.38, "RPBE": -0.07, "ωB97M-V": 0.69}, {"member": "2", "note": "Its own record lists a doubt. Its step draws two distant sites together, and its energies may be far lower at a closer pair.", "r²SCAN+rVV10": 1.04, "HSE06-D3(BJ)": 1.22, "rev-vdW-DF2": 1.04, "RPBE": 1.28, "ωB97M-V": 1.24}], "agreement": {"margin": 0.03, "all methods but RPBE": {"on_each_member's_sign": {"agree": 3, "disagree": 0}, "on_each_pair's_order": {"agree": 3, "disagree": 0}}, "all methods": {"on_each_member's_sign": {"agree": 2, "disagree": 1}, "on_each_pair's_order": {"agree": 2, "disagree": 1}}, "HSE06-D3(BJ) against r²SCAN+rVV10": {"on_each_member's_sign": {"agree": 3, "disagree": 0}, "on_each_pair's_order": {"agree": 3, "disagree": 0}, "mean_difference": 0.03, "mean_absolute_difference_as_percent_of_the_mean_size": 14.8, "mean_absolute_difference_in_changes_between_members_as_percent_of_their_mean_size": 32.5}, "rev-vdW-DF2 against r²SCAN+rVV10": {"on_each_member's_sign": {"agree": 3, "disagree": 0}, "on_each_pair's_order": {"agree": 3, "disagree": 0}, "mean_difference": -0.0667, "mean_absolute_difference_as_percent_of_the_mean_size": 10.9, "mean_absolute_difference_in_changes_between_members_as_percent_of_their_mean_size": 21.3}, "ωB97M-V against r²SCAN+rVV10": {"on_each_member's_sign": {"agree": 3, "disagree": 0}, "on_each_pair's_order": {"agree": 3, "disagree": 0}, "mean_difference": 0.137, "mean_absolute_difference_as_percent_of_the_mean_size": 22.4, "mean_absolute_difference_in_changes_between_members_as_percent_of_their_mean_size": 16.2}, "RPBE against r²SCAN+rVV10": {"on_each_member's_sign": {"agree": 2, "disagree": 1}, "on_each_pair's_order": {"agree": 2, "disagree": 1}, "mean_difference": -0.157, "mean_absolute_difference_as_percent_of_the_mean_size": 51.9, "mean_absolute_difference_in_changes_between_members_as_percent_of_their_mean_size": 107.5}}}, {"quantity": "the largest rise on the whole way from the reactants to the products, any desorption included, in eV", "methods_and_checks": ["Plane-wave PAW DFT on slabs in the DFT code, with no zero-point terms. A learned potential proposed the structures, r²SCAN+rVV10 converged them, and any other method is a single point on those. This sort of step missed our check against measurements. Against 4 measured apparent activation energies, of silanes with silica's OH and of water with Al–CH₃, with zero-point terms added, r²SCAN+rVV10 was off by 0.27 eV on average (31% of their mean size), and too low in 2. On the same structures the error was 0.26 eV (30%) in HSE06-D3(BJ), 0.28 eV (33%) in rev-vdW-DF2, 0.48 eV (56%) in RPBE. Of 5 differences over 0.3 eV between those cases, r²SCAN+rVV10 had the right sign in 3, and was off by 0.45 eV (55%) on average. One reference was measured in supercritical CO₂, and one is our slope through two measured rates. No barrier of a metal precursor, or on a nitride, was checked. As a rough test of energies, one molecule's ligand exchanges in r²SCAN+rVV10 released this share of a whole cycle's measured heat, which includes the film's condensation: 72% for Al₂O₃. RPBE has no dispersion term, so can put a state that dispersion binds, as it does a large adsorbed molecule, far too high. The methods' agreement is therefore also counted without it."], "members": [{"member": "0", "note": "Its own record lists a doubt. ", "r²SCAN+rVV10": 0.69, "HSE06-D3(BJ)": 0.65, "rev-vdW-DF2": 0.58, "RPBE": 0.36, "ωB97M-V": 0.55}, {"member": "1", "r²SCAN+rVV10": 0.55, "HSE06-D3(BJ)": 0.47, "rev-vdW-DF2": 0.38, "RPBE": 0.0, "ωB97M-V": 0.69}, {"member": "2", "note": "Its own record lists a doubt. Its step draws two distant sites together, and its energies may be far lower at a closer pair.", "r²SCAN+rVV10": 1.04, "HSE06-D3(BJ)": 1.22, "rev-vdW-DF2": 1.04, "RPBE": 1.28, "ωB97M-V": 1.24}], "agreement": {"margin": 0.03, "all methods but RPBE": {"on_each_member's_sign": {"agree": 3, "disagree": 0}, "on_each_pair's_order": {"agree": 2, "disagree": 1}}, "all methods": {"on_each_member's_sign": {"agree": 2, "disagree": 0, "too_close_to_tell": 1}, "on_each_pair's_order": {"agree": 2, "disagree": 1}}, "HSE06-D3(BJ) against r²SCAN+rVV10": {"on_each_member's_sign": {"agree": 3, "disagree": 0}, "on_each_pair's_order": {"agree": 3, "disagree": 0}, "mean_difference": 0.02, "mean_absolute_difference_as_percent_of_the_mean_size": 13.2, "mean_absolute_difference_in_changes_between_members_as_percent_of_their_mean_size": 53.1}, "rev-vdW-DF2 against r²SCAN+rVV10": {"on_each_member's_sign": {"agree": 3, "disagree": 0}, "on_each_pair's_order": {"agree": 3, "disagree": 0}, "mean_difference": -0.0933, "mean_absolute_difference_as_percent_of_the_mean_size": 12.3, "mean_absolute_difference_in_changes_between_members_as_percent_of_their_mean_size": 34.7}, "ωB97M-V against r²SCAN+rVV10": {"on_each_member's_sign": {"agree": 3, "disagree": 0}, "on_each_pair's_order": {"agree": 2, "disagree": 1}, "mean_difference": 0.0667, "mean_absolute_difference_as_percent_of_the_mean_size": 21.1, "mean_absolute_difference_in_changes_between_members_as_percent_of_their_mean_size": 69.4}, "RPBE against r²SCAN+rVV10": {"on_each_member's_sign": {"agree": 2, "disagree": 0, "too_close_to_tell": 1}, "on_each_pair's_order": {"agree": 3, "disagree": 0}, "mean_difference": -0.213, "mean_absolute_difference_as_percent_of_the_mean_size": 49.1, "mean_absolute_difference_in_changes_between_members_as_percent_of_their_mean_size": 161.2}}}, {"quantity": "the reaction energy, in eV", "methods_and_checks": ["Plane-wave PAW DFT on slabs in the DFT code, with no zero-point terms. A learned potential proposed the structures, r²SCAN+rVV10 converged them, and any other method is a single point on those. This sort of step missed our check against measurements. Against 4 measured apparent activation energies, of silanes with silica's OH and of water with Al–CH₃, with zero-point terms added, r²SCAN+rVV10 was off by 0.27 eV on average (31% of their mean size), and too low in 2. On the same structures the error was 0.26 eV (30%) in HSE06-D3(BJ), 0.28 eV (33%) in rev-vdW-DF2, 0.48 eV (56%) in RPBE. Of 5 differences over 0.3 eV between those cases, r²SCAN+rVV10 had the right sign in 3, and was off by 0.45 eV (55%) on average. One reference was measured in supercritical CO₂, and one is our slope through two measured rates. No barrier of a metal precursor, or on a nitride, was checked. As a rough test of energies, one molecule's ligand exchanges in r²SCAN+rVV10 released this share of a whole cycle's measured heat, which includes the film's condensation: 72% for Al₂O₃. RPBE has no dispersion term, so can put a state that dispersion binds, as it does a large adsorbed molecule, far too high. The methods' agreement is therefore also counted without it."], "members": [{"member": "0", "note": "Its own record lists a doubt. In RPBE another of its products lies lower. ", "r²SCAN+rVV10": -0.54, "HSE06-D3(BJ)": -0.73, "rev-vdW-DF2": -0.3, "RPBE": 0.65, "ωB97M-V": -0.65}, {"member": "1", "r²SCAN+rVV10": 0.46, "HSE06-D3(BJ)": 0.33, "rev-vdW-DF2": 0.25, "RPBE": -0.58, "ωB97M-V": 0.36}, {"member": "2", "note": "Its own record lists a doubt. Its step draws two distant sites together, and its energies may be far lower at a closer pair.", "r²SCAN+rVV10": 1.06, "HSE06-D3(BJ)": 1.22, "rev-vdW-DF2": 1.01, "RPBE": 0.92, "ωB97M-V": 1.06}], "agreement": {"margin": 0.03, "all methods but RPBE": {"on_each_member's_sign": {"agree": 3, "disagree": 0}, "on_each_pair's_order": {"agree": 3, "disagree": 0}}, "all methods": {"on_each_member's_sign": {"agree": 1, "disagree": 2}, "on_each_pair's_order": {"agree": 2, "disagree": 1}}, "HSE06-D3(BJ) against r²SCAN+rVV10": {"on_each_member's_sign": {"agree": 3, "disagree": 0}, "on_each_pair's_order": {"agree": 3, "disagree": 0}, "mean_difference": -0.0533, "mean_absolute_difference_as_percent_of_the_mean_size": 23.3, "mean_absolute_difference_in_changes_between_members_as_percent_of_their_mean_size": 21.9}, "rev-vdW-DF2 against r²SCAN+rVV10": {"on_each_member's_sign": {"agree": 3, "disagree": 0}, "on_each_pair's_order": {"agree": 3, "disagree": 0}, "mean_difference": -0.00667, "mean_absolute_difference_as_percent_of_the_mean_size": 24.3, "mean_absolute_difference_in_changes_between_members_as_percent_of_their_mean_size": 28.1}, "ωB97M-V against r²SCAN+rVV10": {"on_each_member's_sign": {"agree": 3, "disagree": 0}, "on_each_pair's_order": {"agree": 3, "disagree": 0}, "mean_difference": -0.07, "mean_absolute_difference_as_percent_of_the_mean_size": 10.2, "mean_absolute_difference_in_changes_between_members_as_percent_of_their_mean_size": 6.9}, "RPBE against r²SCAN+rVV10": {"on_each_member's_sign": {"agree": 1, "disagree": 2}, "on_each_pair's_order": {"agree": 2, "disagree": 1}, "mean_difference": 0.00333, "mean_absolute_difference_as_percent_of_the_mean_size": 115.0, "mean_absolute_difference_in_changes_between_members_as_percent_of_their_mean_size": 139.4}}}]}